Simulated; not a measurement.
{"formula": "Mn4O7F", "space_group": "P2_1", "property": "magnetic ground state among collinear orders", "method": {"name": "r²SCAN+U (U = 1.7 eV on Mn)", "program": "dft", "known_error": "On oxides and halides with a U in our tests, it told rightly whether a magnet has a net moment or is an antiferromagnet in 158 of 184, missed measured ordered moments by 0.3 μB on average, and gave an order to 10 of 11 that really have none. Its competing phases and elements may have used any of our builds. Put on one zero, their energies agreed within 0.13 meV per atom in nine of ten, but about one magnetic run in fifty ended in another state."}, "notes": ["The moments are spins alone, and a site's is that within a sphere whose radius is about 0.4 of its atom's shortest bond.", "A label such as Mn1 counts that element's sites, in the structure's order.", "The polarisation is averaged over about 0.1 eV."], "caution": "Some of these results are doubtful; see the notes after them.", "structure": {"cell": {"a": 6.864, "b": 4.86, "c": 7.039, "beta": 101.6}, "sites": [["Mn", "2a", 0.173, 0, 0.0635], ["Mn", "2a", 0.1765, 0.0384, 0.5674], ["Mn", "2a", 0.3226, 0.5425, 0.4341], ["Mn", "2a", 0.3281, 0.5172, 0.9111], ["O", "2a", 0.0756, 0.6807, 0.941], ["O", "2a", 0.0767, 0.3685, 0.4401], ["O", "2a", 0.1907, 0.1835, 0.8265], ["O", "2a", 0.1901, 0.8614, 0.3246], ["O", "2a", 0.3093, 0.714, 0.6612], ["O", "2a", 0.4201, 0.8378, 0.0578], ["O", "2a", 0.4233, 0.2127, 0.5638], ["F", "2a", 0.3087, 0.3351, 0.185]], "relaxed_in": "r²SCAN+U (U = 1.7 eV on Mn)", "starting_structure": "a calculated one from the Materials Project"}, "values": {"magnetic_order": "ferromagnetic", "kind_of_order_is_decided_in_this_method": false, "net_moment_μB_per_formula_unit": 13.0, "magnetisation_T": 1.32, "site_moments_μB": {"Mn1": 2.74, "Mn2": 2.73, "Mn3": 2.71, "Mn4": 3.24, "O1": -0.04, "O3": -0.08, "O4": -0.04, "O5": -0.07, "O6": -0.06, "F": 0.03}, "spin_polarisation_at_fermi_level_percent": 100, "whole_band_gap_of_the_insulating_spin_eV": 2.78, "list_of_orders": [{"order": "parallel spins", "energy_meV_per_magnetic_atom": 0}, {"order": "spins opposed in none of the Mn2–Mn3 pairs at 2.84 Å, all of the Mn1–Mn1 pairs at 3.39 Å, none of the Mn1–Mn4 pairs at 3.39 Å, all of the Mn2–Mn3 pairs at 3.42 Å, none of the Mn1–Mn2 pairs at 3.50 Å, none of the Mn2–Mn4 pairs at 3.51 Å and none of the Mn1–Mn2 pairs at 3.55 Å", "energy_meV_per_magnetic_atom": 2.2}, {"order": "spins opposed in none of the Mn2–Mn3 pairs at 2.84 Å, none of the Mn1–Mn1 pairs at 3.39 Å, none of the Mn1–Mn4 pairs at 3.39 Å, all of the Mn2–Mn3 pairs at 3.42 Å, none of the Mn1–Mn2 pairs at 3.50 Å, none of the Mn2–Mn4 pairs at 3.51 Å and all of the Mn1–Mn2 pairs at 3.55 Å", "energy_meV_per_magnetic_atom": 4.4}, {"order": "spins opposed in all of the Mn2–Mn3 pairs at 2.84 Å, none of the Mn1–Mn1 pairs at 3.39 Å, none of the Mn1–Mn4 pairs at 3.39 Å, all of the Mn2–Mn3 pairs at 3.42 Å, all of the Mn1–Mn2 pairs at 3.50 Å, all of the Mn2–Mn4 pairs at 3.51 Å and all of the Mn1–Mn2 pairs at 3.55 Å", "energy_meV_per_magnetic_atom": 17.8}]}, "ground_state": {"method": "r²SCAN+U", "program": "dft", "energy_above_hull_meV_per_atom": 51}, "notes_on_the_results": {"notes": ["By their coarse meshes of k-points, the list's energies can be several meV off.", "The magnetic order is undecided, since the lowest states are too close to rank with confidence. The values are for one of them.", "This is the lowest state found from 44 collinear starts. The list's distances and energies, per Mn, are from rougher runs with fewer k-points, on the structure relaxed from parallel spins. The list leaves out further states, from +6.2 up.", "The electrons with a U may settle in several states, and this is the lowest that a search found in this cell.", "It is a half-metal, with its gap in the minority spin.", "The crystal comes out as a metal with its U, which suits insulators: a U favours moments, and an order of charges or orbitals that would open a gap can be missed."]}}